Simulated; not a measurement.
{"formula": "Cd2NiPaO6", "space_group": "C2/m", "property": "band gap", "method": {"name": "HSE06, without phonons or spin–orbit coupling, but for the values that name the coupling", "program": "dft", "known_error": "In our tests on 44 magnetic insulators of 3d metals, HSE06 missed the measured gap, mostly an edge of absorption, by 0.7 eV on average, and was usually too wide."}, "notes": ["The least direct gap is taken within one spin.", "HSE06's band edges were sought on its k-mesh, at points where the ground state's bands lie at or near their edges, and where its own levels pointed to a narrower gap. So a place that symmetry doesn't fix is usually taken from those bands, and is only rough.", "That is with the moments along c, and is only an estimate, since a magnet's band edges may be other states in the two methods.", "Coordinates of k are in the reciprocal axes of the conventional cell.", "The remaining notes are on the crystal's structure and ground state.", "Few compounds of Pa have been made, so a missing competing phase is likelier than usual.", "r²SCAN+U can choose the wrong magnetic order, or give one to a crystal that really has none."], "caution": "The crystal's structure or ground state is in some doubt; see the notes after the results.", "values": {"band_gap_eV": 2.12, "gap_type": "indirect", "valence_top_at": "zone-boundary point k = (1, 0, −0.5)", "conduction_bottom_at": "near k = (1, 0.46, −0.5)", "least_direct_gap_eV": 2.32, "least_direct_gap_at": "near k = (1, 0.2, −0.5)", "band_gap_with_spin_orbit_eV": 2.08, "sizes_of_the_largest_moments_within_atomic_spheres_μB": {"Ni": 0.91}}, "structure": {"cell": {"a": 9.585, "b": 5.651, "c": 5.438, "beta": 121.33}, "sites": [["Cd", "4i", 0.253, 0, 0.788], ["Ni", "2a", 0, 0, 0], ["Pa", "2d", 0, 0.5, 0.5], ["O", "4i", 0.2551, 0, 0.3916], ["O", "8j", 0.0704, 0.2329, 0.8416]], "relaxed_in": "r²SCAN+U (U = 2.4 eV on Ni)", "starting_structure": "a calculated one from the Alexandria database"}, "ground_state": {"method": "r²SCAN+U", "program": "dft", "energy_above_hull_meV_per_atom": 114, "band_gap_eV": 0.7, "band_gap_with_spin_orbit_eV": 0.66, "magnetic_order": "ferromagnetic", "kind_of_order_is_decided_in_this_method": false}, "notes_on_the_results": {"notes": ["Both edges belong to the majority spin.", "The gap with spin–orbit coupling is HSE06's, less the 0.04 eV that the coupling takes from the gap in r²SCAN+U on this structure.", "The remaining notes are on the crystal's structure and ground state.", "The magnetic order is undecided, since the lowest states are too close to rank with confidence.", "The gap depends on the order: in r²SCAN+U and on the same k-points, another state, with opposed spins and no net moment, has a gap that is 0.38 eV wider."]}, "run_times": {"this_property": ["HSE06 single point with band energies (10 atoms, 60 k-points, bands at 7 k-points, spin-polarised): 1.9 min on 16 vCPUs (AMD EPYC)."]}}